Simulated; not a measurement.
{"step": "Ru(C2H5)Cp(CO)2* + O* → Ru(cyclo[CCHCHCHCH])(C2H5)(CO)2* + OH*", "abbreviations": {"Cp": "cyclopentadienyl, C5H5"}, "face": "Ru(10-15)", "about": "Part of a network of reactions for the thermal atomic layer deposition of Ru on itself. The slab was cut from the crystal at rev-vdW-DF2's lattice (a = 2.711, c = 4.276 Å), and is 7.2 Å thick, with its lowest 50% of atoms held. It has narrow (0001) terraces, between steps of both close-packed sorts. In rev-vdW-DF2's tests of this slab with Cl, CO and an adatom, a finer k-mesh than the energies' moved an energy of adsorption by up to 0.01 eV (0.6%), a wider cell (where the site was the same) by 0.01 eV (0.6%), and more held layers by 0.13 eV (7.0%), where the percentages are of those energies' mean size.", "method": "Plane-wave PAW DFT in our DFT code. rev-vdW-DF2 made the structures and vibrations, from starts that learned potentials proposed, and r²SCAN+rVV10, optB88-vdW and RPBE are single points on those structures. optB88-vdW is close kin to rev-vdW-DF2, so their agreement shows little, and RPBE has no dispersion, so it binds large fragments too weakly. A star marks what is adsorbed. Each fragment is alone in its cell on a clean face, where a film that grows is crowded and rough. Energies are electronic, with no zero-point energy unless they say so. The slab is Ru100, with its lowest 50 atoms held, in a cell of 1.69 nm² by 25 Å, with a dipole correction. Its k-mesh is 2×2 shifted for structures and 2×2 shifted for energies, which are extrapolated from a Gaussian smearing of 0.2 eV. Each energy had a search for lower electronic states. rev-vdW-DF2's also tested for a magnet, and the other methods have spin only where it found one. Wavenumbers are with the slab held still, so by the reduced mass the stretch of a bond to one of its atoms is too low, by up to about half where that atom is much the lighter. Reactants and products are each at their lowest found, and apart, from runs that aren't among those timed here. For a metal complex that any cycle doses, a whole silane, H2, O2, O3 and N2O, that is only among the forms in which it lands from the gas. Atoms count as bonded within 1.22 times the sum of their covalent radii plus 0.1 Å, and hollows of different stacking aren't told apart.", "search": "The learned potential PET-MAD began 18 scans and 40 guesses with the bonds half made, and refined the lowest, which it also tried at 24 other places. Another learned potential climbed from 32 copies of the lowest tops. DFT tried 4 of the lowest paths, and a lower one may exist. Moves between sites and conformers are taken to be faster than the step. One calculator jumped between all these structures, which is the likely cause of any warning on its trajectory's energy.", "known_errors": ["Against 15 barriers of small molecules on Ru, Rh, Ir and NiAl, derived from measurements (three are those of functionals that match molecular beams, one of them RPBE), the mean absolute error was 0.41 eV (46% of the mean size) in rev-vdW-DF2, 0.50 (55%) in r²SCAN+rVV10, 0.35 (39%) in optB88-vdW and 0.16 (18%) in RPBE. On average rev-vdW-DF2 put the 7 from the gas 0.56 eV (77%) too low, the 5 splittings on the surface 0.29 eV (31%) too low and the 3 recombinations 0.28 eV (22%) too high. In rev-vdW-DF2, 29 differences between them of over 0.2 eV (0.87 on average) were 58% off, and 86% had the right sign. So rev-vdW-DF2 missed our pass mark (0.2 eV and 25%, with differences under 50% off and 85% right in sign). RPBE met it. Trends between faces are barely tested. No measured case had a halogen, a precursor or a large ligand, or was on Mo or a silicide.", "In all 26 whole reactions that were checked against tabulated enthalpies (of metal halides, carbonyls and RuO₄), all four methods put the way from the gaseous precursor to the film too far uphill, by a mean 1.6 to 1.9 eV a molecule (47% to 57% of the mean size). Their spread doesn't show this error, and how it's shared among the steps is unknown.", "A random 162 steps were searched again on PET-MAD alone, about three times as hard and from another seed. In rev-vdW-DF2 its top was over 0.1 eV lower (about 14% of a typical barrier) in 24, and that much higher in 11. Only 10 of the lower ones were converged saddles that lead to the products, and those were at most 0.5 eV lower.", "As a test of the program alone, VASP made r²SCAN+rVV10 single points on the same structures for 1099 steps of smaller fragments without spin. Its barriers differed from our DFT code's by a mean 0.004 eV (0.6% of their mean size), and by at most 0.03."], "outcome": "The top is a saddle that was converged on DFT's forces, with a negative curvature along its mode. DFT relaxations from its two sides gave the structures before and after it. Those could stop at 0.05 eV/Å, so either may be a shelf and no true minimum.", "in_rev-vdW-DF2": {"apart": {"Ru(C2H5)Cp(CO)2*": "Ru to 4 Ru; C to 1 Ru (×4); O to 1 Ru (×2); C to 3 Ru", "O*": "O to 2 Ru", "Ru(cyclo[CCHCHCHCH])(C2H5)(CO)2*": "Ru to 5 Ru; C to 1 Ru (×6); C to 2 Ru; C to 3 Ru; O to 1 Ru", "OH*": "O to 2 Ru"}, "along_the_path": {"before": {"eV_against_the_top_on_the_structures_mesh": -0.84, "parting_C11–H12_Å": 1.09, "forming_H12–O23_Å": 2.61, "bonded": "Ru to 3 Ru; C to 3 Ru; O to 1 Ru (×2); C to 2 Ru; O to 2 Ru"}, "top": {"eV_against_the_top_on_the_structures_mesh": 0.0, "parting_C11–H12_Å": 1.34, "forming_H12–O23_Å": 1.28, "bonded": "Ru to 3 Ru; C to 1 Ru (×2); H to 1 Ru; C to 3 Ru; O to 1 Ru (×2); O to 2 Ru"}, "after": {"eV_against_the_top_on_the_structures_mesh": -0.93, "parting_C11–H12_Å": 2.51, "forming_H12–O23_Å": 0.98, "bonded": "Ru to 3 Ru; C to 1 Ru (×2); C to 3 Ru; O to 1 Ru (×2); O to 2 Ru"}}, "at_the_top": {"bonds_to_the_slab_Å": {"Ru1–Ru(s)": [2.76, 2.78, 2.82], "C11–Ru(s)": [2.28], "H12–Ru(s)": [1.97], "C19–Ru(s)": [2.1, 2.22, 2.33], "O20–Ru(s)": [2.13], "C21–Ru(s)": [2.06], "O22–Ru(s)": [2.08], "O23–Ru(s)": [1.89, 2.14]}, "own_bonds_Å": {"Ru1–C2": 2.21, "C2–C5": 1.51, "Ru1–C9": 2.32, "Ru1–C11": 2.39, "C9–C11": 1.45, "C11–H12": 1.34, "Ru1–C13": 2.34, "C11–C13": 1.45, "Ru1–C15": 2.26, "C13–C15": 1.42, "Ru1–C17": 2.25, "C9–C17": 1.42, "C15–C17": 1.44, "Ru1–C19": 2.01, "C19–O20": 1.26, "Ru1–C21": 2.07, "C21–O22": 1.27}, "bader_charge_e": -1.76, "bader_charges_e": {"Ru1": 0.67, "C2": -0.11, "C5": 0.02, "C9": -0.1, "C11": -0.33, "C13": -0.09, "C15": -0.09, "C17": -0.1, "C19": 0.35, "O20": -1.06, "C21": 0.4, "O22": -1.08, "O23": -0.91}, "work_function_eV": {"clean": 4.87, "with_it": 4.41}, "d_band_centre_of_the_bonded_atoms_when_clean_eV": -1.42, "largest_move_of_a_slab_atom_Å": 0.15, "wavenumbers_cm-1": "1309i 54 72 86 120 137 148 158 160 170 189 195 207 266 268 282 286 306 322 330 364 386 415 427 446 469 521 564 568 609 615 685 804 816 823 835 877 902 931 944 969 989 1021 1030 1041 1104 1147 1180 1228 1248 1263 1273 1320 1354 1372 1380 1390 1397 1398 1408 2825 2881 2927 2966 3029 3091 3129 3142 3154"}}, "notes": ["Whatever has over nine atoms other than H is in a wider cell than the rest. Each energy is taken against its own cell's clean slab."], "doubts": ["Some of these results are doubtful; see the notes after them."], "notes_on_the_results": {"doubts": ["Ru(cyclo[CCHCHCHCH])(C2H5)(CO)2* has a ring that lies on the slab, and holds its Ru by only one carbon, so it's well on the way to splitting."]}, "run_times": ["a search for a fragment's poses with the learned potential PET-MAD (122 atoms): 2,779 s on 16 vCPUs (AMD EPYC).", "a search for a step's saddles with the learned potential PET-MAD (123 atoms): 1,326 s on 16 vCPUs (Intel Xeon).", "rev-vdW-DF2 search for a saddle and its ends in our DFT code, with the learned potential PET-MAD choosing the steps, 2 runs (123 atoms): 1,622 to 3,873 s each on 16 vCPUs (AMD EPYC, Intel Xeon).", "rev-vdW-DF2 relaxation of a slab in our DFT code (100 atoms): 60 s on 16 vCPUs (AMD EPYC).", "rev-vdW-DF2 single point on a slab in our DFT code, with a search for lower electronic states, 3 runs (100 to 123 atoms): 44 to 722 s each on 16 vCPUs (AMD EPYC).", "r²SCAN+rVV10 single point on a slab in our DFT code, with a search for lower electronic states, 2 runs (100 to 123 atoms): 226 to 276 s each on 16 vCPUs (AMD EPYC).", "optB88-vdW single point on a slab in our DFT code, with a search for lower electronic states, 2 runs (100 to 123 atoms): 54 to 367 s each on 16 vCPUs (AMD EPYC, Intel Xeon).", "RPBE single point on a slab in our DFT code, with a search for lower electronic states, 2 runs (100 to 123 atoms): 59 to 80 s each on 16 vCPUs (AMD EPYC, Intel Xeon).", "searches for saddles and their ends with a learned potential, and not DFT (123 atoms): 24 s on one shared H100.", "rev-vdW-DF2 force constants of an adsorbate by finite differences in our DFT code, 4 runs (123 atoms): 1,275 to 3,725 s each on 16 vCPUs (AMD EPYC, Intel Xeon)."]}